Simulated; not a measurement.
{"series": "A molecule breaks one of a surface atom's bonds (the proton's relay: none; the surface: amorphous SiO₂ with 4.1 OH per nm²; the site: 1; the bond: to *O (a back bond); the atom's end groups: F; the atom's bonds to the solid: 3)", "what_changes": "the etchant", "about": "These values are gathered from the members' own records, and the series may have further members that aren't given here. A pair of members is compared in the methods that have both. The methods disagree on it if two put it in opposite orders, each by more than any stated margin, and it's otherwise too close to tell if one is within that margin. Signs are counted likewise. A percentage is null where the mean size is within the margin. Agreement between methods doesn't show that they're right.", "quantities": [{"quantity": "the barrier from the lowest earlier minimum on the surface to the saddle, in eV", "methods_and_checks": [{"for": ["CF₄", "CHF₃", "CH₂F₂", "CH₃F", "COF₂", "ClF₃", "Cl₂", "FNO", "HBr", "HCOOH", "H₂", "H₂S", "MeOH", "NH₃", "PF₃", "PF₅", "SF₄"], "about": "Plane-wave PAW DFT on slabs in VASP 6.6.1, with no zero-point terms. A learned potential proposed the structures, r²SCAN+rVV10 converged them, and any other method is a single point on those. Where 17 saddles from the same search were set against experiments, mostly for small molecules on silicon and metals, r²SCAN+rVV10's energy from the gas was off by 0.38 eV on average (70% of their mean size), and too low in 16. Against seven measured activation energies of eliminations from silanes, halodisilanes and germanes in the gas, r²SCAN+rVV10 with zero-point terms was off by 0.18 eV on average (8%), and missed our mark on the changes between like reactions (0.28 eV off, or about 100% of their mean size). On those molecules ωB97M-V (7%) and CCSD(T) (5%) met our marks. The highest step of one atom's removal didn't predict the measured activation energies of eight whole etches of Si and SiO₂, and missed our mark. Three of those, all by halogens or their atoms, had a stage for which no path to a stable product was found, and the other five were off by 0.8 eV on average (about 80%). These checks, and any counts of repeated searches, are from calculations in our DFT code, another code. The quickest 26 of 28 steps that were searched afresh in both codes had the same sort of outcome, though in one a search found only a part of the path. Their r²SCAN+rVV10 barriers and other energies differed by a mean 0.018 eV (under 2%), and by at most 0.05 eV but for two reaction energies (0.13 and 0.28 eV), whose searches probably found different products. The other 2 weren't compared. RPBE has no dispersion term, so can put a state that dispersion binds, as it does a large adsorbed molecule, far too high. The methods' agreement is therefore also counted without it. A value “on a cluster” is a hybrid's on the slab, corrected to the named method on a cluster that is cut from it, and so isn't independent of that hybrid's."}, {"for": ["F₂"], "about": "Plane-wave PAW DFT on slabs in VASP 6.6.1, with no zero-point terms. A learned potential proposed the structures, r²SCAN+rVV10 converged them, and any other method is a single point on those. Where 17 saddles from the same search were set against experiments, mostly for small molecules on silicon and metals, r²SCAN+rVV10's energy from the gas was off by 0.38 eV on average (70% of their mean size), and too low in 16. Against seven measured activation energies of eliminations from silanes, halodisilanes and germanes in the gas, r²SCAN+rVV10 with zero-point terms was off by 0.18 eV on average (8%), and missed our mark on the changes between like reactions (0.28 eV off, or about 100% of their mean size). On those molecules ωB97M-V (7%) and CCSD(T) (5%) met our marks. The highest step of one atom's removal didn't predict the measured activation energies of eight whole etches of Si and SiO₂, and missed our mark. Three of those, all by halogens or their atoms, had a stage for which no path to a stable product was found, and the other five were off by 0.8 eV on average (about 80%). These checks, and any counts of repeated searches, are from calculations in our DFT code, another code. The quickest 26 of 28 steps that were searched afresh in both codes had the same sort of outcome, though in one a search found only a part of the path. Their r²SCAN+rVV10 barriers and other energies differed by a mean 0.018 eV (under 2%), and by at most 0.05 eV but for two reaction energies (0.13 and 0.28 eV), whose searches probably found different products. The other 2 weren't compared. RPBE has no dispersion term, so can put a state that dispersion binds, as it does a large adsorbed molecule, far too high. The methods' agreement is therefore also counted without it."}], "members": [{"member": "CF₄", "note": "Its own record lists a doubt. It counts from a form of the surface 0.25 eV below the prepared one.", "r²SCAN+rVV10": 3.0, "CCSD(T) on a cluster": 3.32, "HSE06-D3(BJ)": 3.29, "rev-vdW-DF2": 2.88, "RPBE": 3.27, "ωB97M-V on a cluster": 3.19}, {"member": "CHF₃", "note": "Its own record lists a doubt. Its saddle is very loose, or another motion's. It counts from a form of the surface 0.25 eV below the prepared one.", "r²SCAN+rVV10": 2.38, "CCSD(T) on a cluster": 2.52, "HSE06-D3(BJ)": 2.52, "rev-vdW-DF2": 2.25, "RPBE": 2.33, "ωB97M-V on a cluster": 2.39}, {"member": "CH₂F₂", "note": "Its own record lists a doubt. It counts from a form of the surface 0.25 eV below the prepared one.", "r²SCAN+rVV10": 2.52, "CCSD(T) on a cluster": 2.84, "HSE06-D3(BJ)": 2.79, "rev-vdW-DF2": 2.39, "RPBE": 2.8, "ωB97M-V on a cluster": 2.71}, {"member": "CH₃F", "note": "Its own record lists a doubt. It counts from a form of the surface 0.25 eV below the prepared one.", "r²SCAN+rVV10": 2.51, "CCSD(T) on a cluster": 2.8, "HSE06-D3(BJ)": 2.76, "rev-vdW-DF2": 2.36, "RPBE": 2.64, "ωB97M-V on a cluster": 2.66}, {"member": "COF₂", "note": "Its own record lists a doubt. It counts from a form of the surface 0.24 eV below the prepared one.", "r²SCAN+rVV10": 1.86, "CCSD(T) on a cluster": 2.17, "HSE06-D3(BJ)": 2.08, "rev-vdW-DF2": 1.76, "RPBE": 2.03, "ωB97M-V on a cluster": 2.04}, {"member": "ClF₃", "note": "Its own record lists a doubt. It counts from a form of the surface 0.14 eV below the prepared one.", "r²SCAN+rVV10": 0.84, "CCSD(T) on a cluster": 1.02, "HSE06-D3(BJ)": 1.01, "rev-vdW-DF2": 0.77, "RPBE": 0.93, "ωB97M-V on a cluster": 1.02}, {"member": "Cl₂", "note": "Its own record lists a doubt. It counts from a form of the surface 0.25 eV below the prepared one.", "r²SCAN+rVV10": 3.23, "CCSD(T) on a cluster": 3.85, "HSE06-D3(BJ)": 3.49, "rev-vdW-DF2": 2.99, "RPBE": 2.96, "ωB97M-V on a cluster": 3.83}, {"member": "FNO", "note": "Its own record lists a doubt. It counts from a form of the surface 0.25 eV below the prepared one.", "r²SCAN+rVV10": 0.5, "CCSD(T) on a cluster": 0.56, "HSE06-D3(BJ)": 0.6, "rev-vdW-DF2": 0.53, "RPBE": 0.6, "ωB97M-V on a cluster": 0.5}, {"member": "F₂", "note": "No path was found. It counts from a form of the surface 0.25 eV below the prepared one."}, {"member": "HBr", "note": "Its own record lists a doubt. It counts from a form of the surface 0.25 eV below the prepared one.", "r²SCAN+rVV10": 1.28, "CCSD(T) on a cluster": 1.49, "HSE06-D3(BJ)": 1.31, "rev-vdW-DF2": 1.18, "RPBE": 1.12, "ωB97M-V on a cluster": 1.33}, {"member": "HCOOH", "note": "Its own record lists a doubt. It counts from a form of the surface 0.14 eV below the prepared one.", "r²SCAN+rVV10": 1.15, "CCSD(T) on a cluster": 1.36, "HSE06-D3(BJ)": 1.28, "rev-vdW-DF2": 1.12, "RPBE": 1.24, "ωB97M-V on a cluster": 1.27}, {"member": "H₂", "note": "Its own record lists a doubt. It counts from a form of the surface 0.25 eV below the prepared one.", "r²SCAN+rVV10": 2.38, "CCSD(T) on a cluster": 2.66, "HSE06-D3(BJ)": 2.39, "rev-vdW-DF2": 2.3, "RPBE": 2.43, "ωB97M-V on a cluster": 2.54}, {"member": "H₂S", "note": "Its own record lists a doubt. It counts from a form of the surface 0.25 eV below the prepared one.", "r²SCAN+rVV10": 1.9, "CCSD(T) on a cluster": 2.24, "HSE06-D3(BJ)": 1.97, "rev-vdW-DF2": 1.79, "RPBE": 1.79, "ωB97M-V on a cluster": 2.11}, {"member": "MeOH", "note": "Its own record lists a doubt. It counts from a form of the surface 0.25 eV below the prepared one.", "r²SCAN+rVV10": 1.42, "CCSD(T) on a cluster": 1.59, "HSE06-D3(BJ)": 1.48, "rev-vdW-DF2": 1.36, "RPBE": 1.43, "ωB97M-V on a cluster": 1.5}, {"member": "NH₃", "note": "Its own record lists a doubt. It counts from a form of the surface 0.20 eV below the prepared one.", "r²SCAN+rVV10": 1.09, "CCSD(T) on a cluster": 1.18, "HSE06-D3(BJ)": 1.08, "rev-vdW-DF2": 1.04, "RPBE": 1.05, "ωB97M-V on a cluster": 1.07}, {"member": "PF₃", "note": "Its own record lists a doubt. It counts from a form of the surface 0.25 eV below the prepared one.", "r²SCAN+rVV10": 2.0, "CCSD(T) on a cluster": 2.31, "HSE06-D3(BJ)": 2.17, "rev-vdW-DF2": 1.86, "RPBE": 2.21, "ωB97M-V on a cluster": 2.11}, {"member": "PF₅", "note": "Its own record lists a doubt. It counts from a form of the surface 0.25 eV below the prepared one.", "r²SCAN+rVV10": 1.21, "HSE06-D3(BJ)": 1.39, "rev-vdW-DF2": 1.22, "RPBE": 1.6, "ωB97M-V on a cluster": 1.29}, {"member": "SF₄", "note": "Its own record lists a doubt. It counts from a form of the surface 0.25 eV below the prepared one.", "r²SCAN+rVV10": 0.91, "CCSD(T) on a cluster": 1.05, "HSE06-D3(BJ)": 1.07, "rev-vdW-DF2": 0.92, "RPBE": 1.38, "ωB97M-V on a cluster": 0.99}], "agreement": {"margin": 0.03, "all methods but CCSD(T) on a cluster and RPBE and ωB97M-V on a cluster": {"on_each_member's_sign": {"agree": 17, "disagree": 0}, "on_each_pair's_order": {"agree": 130, "disagree": 3, "too_close_to_tell": 3}}, "all methods": {"on_each_member's_sign": {"agree": 17, "disagree": 0}, "on_each_pair's_order": {"agree": 123, "disagree": 9, "too_close_to_tell": 4}}, "HSE06-D3(BJ) against r²SCAN+rVV10": {"on_each_member's_sign": {"agree": 17, "disagree": 0}, "on_each_pair's_order": {"agree": 130, "disagree": 2, "too_close_to_tell": 4}, "mean_difference": 0.147, "mean_absolute_difference_as_percent_of_the_mean_size": 8.3, "mean_absolute_difference_in_changes_between_members_as_percent_of_their_mean_size": 11.7}, "rev-vdW-DF2 against r²SCAN+rVV10": {"on_each_member's_sign": {"agree": 17, "disagree": 0}, "on_each_pair's_order": {"agree": 132, "disagree": 1, "too_close_to_tell": 3}, "mean_difference": -0.0859, "mean_absolute_difference_as_percent_of_the_mean_size": 5.2, "mean_absolute_difference_in_changes_between_members_as_percent_of_their_mean_size": 8.2}, "RPBE against r²SCAN+rVV10": {"on_each_member's_sign": {"agree": 17, "disagree": 0}, "on_each_pair's_order": {"agree": 126, "disagree": 8, "too_close_to_tell": 2}, "mean_difference": 0.0959, "mean_absolute_difference_as_percent_of_the_mean_size": 9.6, "mean_absolute_difference_in_changes_between_members_as_percent_of_their_mean_size": 24.0}, "ωB97M-V on a cluster against r²SCAN+rVV10": {"on_each_member's_sign": {"agree": 17, "disagree": 0}, "on_each_pair's_order": {"agree": 131, "disagree": 0, "too_close_to_tell": 5}, "mean_difference": 0.139, "mean_absolute_difference_as_percent_of_the_mean_size": 8.0, "mean_absolute_difference_in_changes_between_members_as_percent_of_their_mean_size": 14.2}, "CCSD(T) on a cluster against r²SCAN+rVV10": {"on_each_member's_sign": {"agree": 16, "disagree": 0}, "on_each_pair's_order": {"agree": 117, "disagree": 0, "too_close_to_tell": 3}, "mean_difference": 0.249, "mean_absolute_difference_as_percent_of_the_mean_size": 13.8, "mean_absolute_difference_in_changes_between_members_as_percent_of_their_mean_size": 14.9}}}, {"quantity": "the largest rise on the whole way from the reactants to the products, any desorption included, in eV", "methods_and_checks": [{"for": ["CF₄", "CHF₃", "CH₂F₂", "CH₃F", "COF₂", "ClF₃", "Cl₂", "FNO", "HBr", "HCOOH", "H₂", "H₂S", "MeOH", "NH₃", "PF₃", "PF₅", "SF₄"], "about": "Plane-wave PAW DFT on slabs in VASP 6.6.1, with no zero-point terms. A learned potential proposed the structures, r²SCAN+rVV10 converged them, and any other method is a single point on those. Where 17 saddles from the same search were set against experiments, mostly for small molecules on silicon and metals, r²SCAN+rVV10's energy from the gas was off by 0.38 eV on average (70% of their mean size), and too low in 16. Against seven measured activation energies of eliminations from silanes, halodisilanes and germanes in the gas, r²SCAN+rVV10 with zero-point terms was off by 0.18 eV on average (8%), and missed our mark on the changes between like reactions (0.28 eV off, or about 100% of their mean size). On those molecules ωB97M-V (7%) and CCSD(T) (5%) met our marks. The highest step of one atom's removal didn't predict the measured activation energies of eight whole etches of Si and SiO₂, and missed our mark. Three of those, all by halogens or their atoms, had a stage for which no path to a stable product was found, and the other five were off by 0.8 eV on average (about 80%). These checks, and any counts of repeated searches, are from calculations in our DFT code, another code. The quickest 26 of 28 steps that were searched afresh in both codes had the same sort of outcome, though in one a search found only a part of the path. Their r²SCAN+rVV10 barriers and other energies differed by a mean 0.018 eV (under 2%), and by at most 0.05 eV but for two reaction energies (0.13 and 0.28 eV), whose searches probably found different products. The other 2 weren't compared. RPBE has no dispersion term, so can put a state that dispersion binds, as it does a large adsorbed molecule, far too high. The methods' agreement is therefore also counted without it. A value “on a cluster” is a hybrid's on the slab, corrected to the named method on a cluster that is cut from it, and so isn't independent of that hybrid's."}, {"for": ["F₂"], "about": "Plane-wave PAW DFT on slabs in VASP 6.6.1, with no zero-point terms. A learned potential proposed the structures, r²SCAN+rVV10 converged them, and any other method is a single point on those. Where 17 saddles from the same search were set against experiments, mostly for small molecules on silicon and metals, r²SCAN+rVV10's energy from the gas was off by 0.38 eV on average (70% of their mean size), and too low in 16. Against seven measured activation energies of eliminations from silanes, halodisilanes and germanes in the gas, r²SCAN+rVV10 with zero-point terms was off by 0.18 eV on average (8%), and missed our mark on the changes between like reactions (0.28 eV off, or about 100% of their mean size). On those molecules ωB97M-V (7%) and CCSD(T) (5%) met our marks. The highest step of one atom's removal didn't predict the measured activation energies of eight whole etches of Si and SiO₂, and missed our mark. Three of those, all by halogens or their atoms, had a stage for which no path to a stable product was found, and the other five were off by 0.8 eV on average (about 80%). These checks, and any counts of repeated searches, are from calculations in our DFT code, another code. The quickest 26 of 28 steps that were searched afresh in both codes had the same sort of outcome, though in one a search found only a part of the path. Their r²SCAN+rVV10 barriers and other energies differed by a mean 0.018 eV (under 2%), and by at most 0.05 eV but for two reaction energies (0.13 and 0.28 eV), whose searches probably found different products. The other 2 weren't compared. RPBE has no dispersion term, so can put a state that dispersion binds, as it does a large adsorbed molecule, far too high. The methods' agreement is therefore also counted without it."}], "members": [{"member": "CF₄", "note": "Its own record lists a doubt. It counts from a form of the surface 0.25 eV below the prepared one.", "r²SCAN+rVV10": 3.0, "CCSD(T) on a cluster": 3.32, "HSE06-D3(BJ)": 3.29, "rev-vdW-DF2": 2.88, "RPBE": 3.53, "ωB97M-V on a cluster": 3.19}, {"member": "CHF₃", "note": "Its own record lists a doubt. Its saddle is very loose, or another motion's. It counts from a form of the surface 0.25 eV below the prepared one.", "r²SCAN+rVV10": 2.38, "CCSD(T) on a cluster": 2.52, "HSE06-D3(BJ)": 2.52, "rev-vdW-DF2": 2.25, "RPBE": 2.65, "ωB97M-V on a cluster": 2.39}, {"member": "CH₂F₂", "note": "Its own record lists a doubt. It counts from a form of the surface 0.25 eV below the prepared one.", "r²SCAN+rVV10": 2.52, "CCSD(T) on a cluster": 2.84, "HSE06-D3(BJ)": 2.79, "rev-vdW-DF2": 2.39, "RPBE": 2.89, "ωB97M-V on a cluster": 2.71}, {"member": "CH₃F", "note": "Its own record lists a doubt. It counts from a form of the surface 0.25 eV below the prepared one.", "r²SCAN+rVV10": 2.51, "CCSD(T) on a cluster": 2.8, "HSE06-D3(BJ)": 2.76, "rev-vdW-DF2": 2.36, "RPBE": 2.78, "ωB97M-V on a cluster": 2.66}, {"member": "COF₂", "note": "Its own record lists a doubt. It counts from a form of the surface 0.24 eV below the prepared one.", "r²SCAN+rVV10": 1.86, "CCSD(T) on a cluster": 2.17, "HSE06-D3(BJ)": 2.08, "rev-vdW-DF2": 1.76, "RPBE": 2.23, "ωB97M-V on a cluster": 2.04}, {"member": "ClF₃", "note": "Its own record lists a doubt. It counts from a form of the surface 0.14 eV below the prepared one.", "r²SCAN+rVV10": 0.84, "CCSD(T) on a cluster": 1.02, "HSE06-D3(BJ)": 1.01, "rev-vdW-DF2": 0.77, "RPBE": 1.26, "ωB97M-V on a cluster": 1.02}, {"member": "Cl₂", "note": "Its own record lists a doubt. It counts from a form of the surface 0.25 eV below the prepared one.", "r²SCAN+rVV10": 3.23, "CCSD(T) on a cluster": 3.85, "HSE06-D3(BJ)": 3.49, "rev-vdW-DF2": 2.99, "RPBE": 3.13, "ωB97M-V on a cluster": 3.83}, {"member": "FNO", "note": "Its own record lists a doubt. It counts from a form of the surface 0.25 eV below the prepared one.", "r²SCAN+rVV10": 0.5, "CCSD(T) on a cluster": 0.56, "HSE06-D3(BJ)": 0.6, "rev-vdW-DF2": 0.53, "RPBE": 0.64, "ωB97M-V on a cluster": 0.5}, {"member": "F₂", "note": "No path was found. It counts from a form of the surface 0.25 eV below the prepared one."}, {"member": "HBr", "note": "Its own record lists a doubt. It counts from a form of the surface 0.25 eV below the prepared one.", "r²SCAN+rVV10": 1.28, "CCSD(T) on a cluster": 1.49, "HSE06-D3(BJ)": 1.31, "rev-vdW-DF2": 1.18, "RPBE": 1.34, "ωB97M-V on a cluster": 1.33}, {"member": "HCOOH", "note": "Its own record lists a doubt. It counts from a form of the surface 0.14 eV below the prepared one.", "r²SCAN+rVV10": 1.15, "CCSD(T) on a cluster": 1.36, "HSE06-D3(BJ)": 1.28, "rev-vdW-DF2": 1.12, "RPBE": 1.24, "ωB97M-V on a cluster": 1.27}, {"member": "H₂", "note": "Its own record lists a doubt. It counts from a form of the surface 0.25 eV below the prepared one.", "r²SCAN+rVV10": 2.38, "CCSD(T) on a cluster": 2.66, "HSE06-D3(BJ)": 2.39, "rev-vdW-DF2": 2.3, "RPBE": 2.43, "ωB97M-V on a cluster": 2.54}, {"member": "H₂S", "note": "Its own record lists a doubt. It counts from a form of the surface 0.25 eV below the prepared one.", "r²SCAN+rVV10": 1.9, "CCSD(T) on a cluster": 2.24, "HSE06-D3(BJ)": 1.97, "rev-vdW-DF2": 1.79, "RPBE": 1.87, "ωB97M-V on a cluster": 2.11}, {"member": "MeOH", "note": "Its own record lists a doubt. It counts from a form of the surface 0.25 eV below the prepared one.", "r²SCAN+rVV10": 1.42, "CCSD(T) on a cluster": 1.59, "HSE06-D3(BJ)": 1.48, "rev-vdW-DF2": 1.36, "RPBE": 1.43, "ωB97M-V on a cluster": 1.5}, {"member": "NH₃", "note": "Its own record lists a doubt. It counts from a form of the surface 0.20 eV below the prepared one.", "r²SCAN+rVV10": 1.09, "CCSD(T) on a cluster": 1.18, "HSE06-D3(BJ)": 1.08, "rev-vdW-DF2": 1.04, "RPBE": 1.05, "ωB97M-V on a cluster": 1.07}, {"member": "PF₃", "note": "Its own record lists a doubt. It counts from a form of the surface 0.25 eV below the prepared one.", "r²SCAN+rVV10": 2.0, "CCSD(T) on a cluster": 2.31, "HSE06-D3(BJ)": 2.17, "rev-vdW-DF2": 1.86, "RPBE": 2.5, "ωB97M-V on a cluster": 2.11}, {"member": "PF₅", "note": "Its own record lists a doubt. It counts from a form of the surface 0.25 eV below the prepared one.", "r²SCAN+rVV10": 1.21, "HSE06-D3(BJ)": 1.39, "rev-vdW-DF2": 1.22, "RPBE": 1.84, "ωB97M-V on a cluster": 1.29}, {"member": "SF₄", "note": "Its own record lists a doubt. It counts from a form of the surface 0.25 eV below the prepared one.", "r²SCAN+rVV10": 0.91, "CCSD(T) on a cluster": 1.05, "HSE06-D3(BJ)": 1.07, "rev-vdW-DF2": 0.92, "RPBE": 1.45, "ωB97M-V on a cluster": 0.99}], "agreement": {"margin": 0.03, "all methods but CCSD(T) on a cluster and RPBE and ωB97M-V on a cluster": {"on_each_member's_sign": {"agree": 17, "disagree": 0}, "on_each_pair's_order": {"agree": 130, "disagree": 3, "too_close_to_tell": 3}}, "all methods": {"on_each_member's_sign": {"agree": 17, "disagree": 0}, "on_each_pair's_order": {"agree": 118, "disagree": 10, "too_close_to_tell": 8}}, "HSE06-D3(BJ) against r²SCAN+rVV10": {"on_each_member's_sign": {"agree": 17, "disagree": 0}, "on_each_pair's_order": {"agree": 130, "disagree": 2, "too_close_to_tell": 4}, "mean_difference": 0.147, "mean_absolute_difference_as_percent_of_the_mean_size": 8.3, "mean_absolute_difference_in_changes_between_members_as_percent_of_their_mean_size": 11.7}, "rev-vdW-DF2 against r²SCAN+rVV10": {"on_each_member's_sign": {"agree": 17, "disagree": 0}, "on_each_pair's_order": {"agree": 132, "disagree": 1, "too_close_to_tell": 3}, "mean_difference": -0.0859, "mean_absolute_difference_as_percent_of_the_mean_size": 5.2, "mean_absolute_difference_in_changes_between_members_as_percent_of_their_mean_size": 8.2}, "RPBE against r²SCAN+rVV10": {"on_each_member's_sign": {"agree": 17, "disagree": 0}, "on_each_pair's_order": {"agree": 122, "disagree": 9, "too_close_to_tell": 5}, "mean_difference": 0.24, "mean_absolute_difference_as_percent_of_the_mean_size": 14.6, "mean_absolute_difference_in_changes_between_members_as_percent_of_their_mean_size": 29.4}, "ωB97M-V on a cluster against r²SCAN+rVV10": {"on_each_member's_sign": {"agree": 17, "disagree": 0}, "on_each_pair's_order": {"agree": 131, "disagree": 0, "too_close_to_tell": 5}, "mean_difference": 0.139, "mean_absolute_difference_as_percent_of_the_mean_size": 8.0, "mean_absolute_difference_in_changes_between_members_as_percent_of_their_mean_size": 14.2}, "CCSD(T) on a cluster against r²SCAN+rVV10": {"on_each_member's_sign": {"agree": 16, "disagree": 0}, "on_each_pair's_order": {"agree": 117, "disagree": 0, "too_close_to_tell": 3}, "mean_difference": 0.249, "mean_absolute_difference_as_percent_of_the_mean_size": 13.8, "mean_absolute_difference_in_changes_between_members_as_percent_of_their_mean_size": 14.9}}}, {"quantity": "the saddle's energy from the gas, in eV", "methods_and_checks": [{"for": ["CF₄", "CHF₃", "CH₂F₂", "CH₃F", "COF₂", "ClF₃", "Cl₂", "FNO", "HBr", "HCOOH", "H₂", "H₂S", "MeOH", "NH₃", "PF₃", "PF₅", "SF₄"], "about": "Plane-wave PAW DFT on slabs in VASP 6.6.1, with no zero-point terms. A learned potential proposed the structures, r²SCAN+rVV10 converged them, and any other method is a single point on those. Where 17 saddles from the same search were set against experiments, mostly for small molecules on silicon and metals, r²SCAN+rVV10's energy from the gas was off by 0.38 eV on average (70% of their mean size), and too low in 16. Against seven measured activation energies of eliminations from silanes, halodisilanes and germanes in the gas, r²SCAN+rVV10 with zero-point terms was off by 0.18 eV on average (8%), and missed our mark on the changes between like reactions (0.28 eV off, or about 100% of their mean size). On those molecules ωB97M-V (7%) and CCSD(T) (5%) met our marks. The highest step of one atom's removal didn't predict the measured activation energies of eight whole etches of Si and SiO₂, and missed our mark. Three of those, all by halogens or their atoms, had a stage for which no path to a stable product was found, and the other five were off by 0.8 eV on average (about 80%). These checks, and any counts of repeated searches, are from calculations in our DFT code, another code. The quickest 26 of 28 steps that were searched afresh in both codes had the same sort of outcome, though in one a search found only a part of the path. Their r²SCAN+rVV10 barriers and other energies differed by a mean 0.018 eV (under 2%), and by at most 0.05 eV but for two reaction energies (0.13 and 0.28 eV), whose searches probably found different products. The other 2 weren't compared. RPBE has no dispersion term, so can put a state that dispersion binds, as it does a large adsorbed molecule, far too high. The methods' agreement is therefore also counted without it. A value “on a cluster” is a hybrid's on the slab, corrected to the named method on a cluster that is cut from it, and so isn't independent of that hybrid's."}, {"for": ["F₂"], "about": "Plane-wave PAW DFT on slabs in VASP 6.6.1, with no zero-point terms. A learned potential proposed the structures, r²SCAN+rVV10 converged them, and any other method is a single point on those. Where 17 saddles from the same search were set against experiments, mostly for small molecules on silicon and metals, r²SCAN+rVV10's energy from the gas was off by 0.38 eV on average (70% of their mean size), and too low in 16. Against seven measured activation energies of eliminations from silanes, halodisilanes and germanes in the gas, r²SCAN+rVV10 with zero-point terms was off by 0.18 eV on average (8%), and missed our mark on the changes between like reactions (0.28 eV off, or about 100% of their mean size). On those molecules ωB97M-V (7%) and CCSD(T) (5%) met our marks. The highest step of one atom's removal didn't predict the measured activation energies of eight whole etches of Si and SiO₂, and missed our mark. Three of those, all by halogens or their atoms, had a stage for which no path to a stable product was found, and the other five were off by 0.8 eV on average (about 80%). These checks, and any counts of repeated searches, are from calculations in our DFT code, another code. The quickest 26 of 28 steps that were searched afresh in both codes had the same sort of outcome, though in one a search found only a part of the path. Their r²SCAN+rVV10 barriers and other energies differed by a mean 0.018 eV (under 2%), and by at most 0.05 eV but for two reaction energies (0.13 and 0.28 eV), whose searches probably found different products. The other 2 weren't compared. RPBE has no dispersion term, so can put a state that dispersion binds, as it does a large adsorbed molecule, far too high. The methods' agreement is therefore also counted without it."}]}, {"quantity": "the adsorption energy, in eV", "methods_and_checks": [{"for": ["CF₄", "CHF₃", "CH₂F₂", "CH₃F", "COF₂", "ClF₃", "Cl₂", "FNO", "HBr", "HCOOH", "H₂", "H₂S", "MeOH", "NH₃", "PF₃", "PF₅", "SF₄"], "about": "Plane-wave PAW DFT on slabs in VASP 6.6.1, with no zero-point terms. A learned potential proposed the structures, r²SCAN+rVV10 converged them, and any other method is a single point on those. Where 17 saddles from the same search were set against experiments, mostly for small molecules on silicon and metals, r²SCAN+rVV10's energy from the gas was off by 0.38 eV on average (70% of their mean size), and too low in 16. Against seven measured activation energies of eliminations from silanes, halodisilanes and germanes in the gas, r²SCAN+rVV10 with zero-point terms was off by 0.18 eV on average (8%), and missed our mark on the changes between like reactions (0.28 eV off, or about 100% of their mean size). On those molecules ωB97M-V (7%) and CCSD(T) (5%) met our marks. The highest step of one atom's removal didn't predict the measured activation energies of eight whole etches of Si and SiO₂, and missed our mark. Three of those, all by halogens or their atoms, had a stage for which no path to a stable product was found, and the other five were off by 0.8 eV on average (about 80%). These checks, and any counts of repeated searches, are from calculations in our DFT code, another code. The quickest 26 of 28 steps that were searched afresh in both codes had the same sort of outcome, though in one a search found only a part of the path. Their r²SCAN+rVV10 barriers and other energies differed by a mean 0.018 eV (under 2%), and by at most 0.05 eV but for two reaction energies (0.13 and 0.28 eV), whose searches probably found different products. The other 2 weren't compared. RPBE has no dispersion term, so can put a state that dispersion binds, as it does a large adsorbed molecule, far too high. The methods' agreement is therefore also counted without it. A value “on a cluster” is a hybrid's on the slab, corrected to the named method on a cluster that is cut from it, and so isn't independent of that hybrid's."}, {"for": ["F₂"], "about": "Plane-wave PAW DFT on slabs in VASP 6.6.1, with no zero-point terms. A learned potential proposed the structures, r²SCAN+rVV10 converged them, and any other method is a single point on those. Where 17 saddles from the same search were set against experiments, mostly for small molecules on silicon and metals, r²SCAN+rVV10's energy from the gas was off by 0.38 eV on average (70% of their mean size), and too low in 16. Against seven measured activation energies of eliminations from silanes, halodisilanes and germanes in the gas, r²SCAN+rVV10 with zero-point terms was off by 0.18 eV on average (8%), and missed our mark on the changes between like reactions (0.28 eV off, or about 100% of their mean size). On those molecules ωB97M-V (7%) and CCSD(T) (5%) met our marks. The highest step of one atom's removal didn't predict the measured activation energies of eight whole etches of Si and SiO₂, and missed our mark. Three of those, all by halogens or their atoms, had a stage for which no path to a stable product was found, and the other five were off by 0.8 eV on average (about 80%). These checks, and any counts of repeated searches, are from calculations in our DFT code, another code. The quickest 26 of 28 steps that were searched afresh in both codes had the same sort of outcome, though in one a search found only a part of the path. Their r²SCAN+rVV10 barriers and other energies differed by a mean 0.018 eV (under 2%), and by at most 0.05 eV but for two reaction energies (0.13 and 0.28 eV), whose searches probably found different products. The other 2 weren't compared. RPBE has no dispersion term, so can put a state that dispersion binds, as it does a large adsorbed molecule, far too high. The methods' agreement is therefore also counted without it."}]}, {"quantity": "the reaction energy, in eV", "methods_and_checks": [{"for": ["CF₄", "CHF₃", "CH₂F₂", "CH₃F", "COF₂", "ClF₃", "Cl₂", "FNO", "HBr", "HCOOH", "H₂", "H₂S", "MeOH", "NH₃", "PF₃", "PF₅", "SF₄"], "about": "Plane-wave PAW DFT on slabs in VASP 6.6.1, with no zero-point terms. A learned potential proposed the structures, r²SCAN+rVV10 converged them, and any other method is a single point on those. Where 17 saddles from the same search were set against experiments, mostly for small molecules on silicon and metals, r²SCAN+rVV10's energy from the gas was off by 0.38 eV on average (70% of their mean size), and too low in 16. Against seven measured activation energies of eliminations from silanes, halodisilanes and germanes in the gas, r²SCAN+rVV10 with zero-point terms was off by 0.18 eV on average (8%), and missed our mark on the changes between like reactions (0.28 eV off, or about 100% of their mean size). On those molecules ωB97M-V (7%) and CCSD(T) (5%) met our marks. The highest step of one atom's removal didn't predict the measured activation energies of eight whole etches of Si and SiO₂, and missed our mark. Three of those, all by halogens or their atoms, had a stage for which no path to a stable product was found, and the other five were off by 0.8 eV on average (about 80%). These checks, and any counts of repeated searches, are from calculations in our DFT code, another code. The quickest 26 of 28 steps that were searched afresh in both codes had the same sort of outcome, though in one a search found only a part of the path. Their r²SCAN+rVV10 barriers and other energies differed by a mean 0.018 eV (under 2%), and by at most 0.05 eV but for two reaction energies (0.13 and 0.28 eV), whose searches probably found different products. The other 2 weren't compared. RPBE has no dispersion term, so can put a state that dispersion binds, as it does a large adsorbed molecule, far too high. The methods' agreement is therefore also counted without it. A value “on a cluster” is a hybrid's on the slab, corrected to the named method on a cluster that is cut from it, and so isn't independent of that hybrid's."}, {"for": ["F₂"], "about": "Plane-wave PAW DFT on slabs in VASP 6.6.1, with no zero-point terms. A learned potential proposed the structures, r²SCAN+rVV10 converged them, and any other method is a single point on those. Where 17 saddles from the same search were set against experiments, mostly for small molecules on silicon and metals, r²SCAN+rVV10's energy from the gas was off by 0.38 eV on average (70% of their mean size), and too low in 16. Against seven measured activation energies of eliminations from silanes, halodisilanes and germanes in the gas, r²SCAN+rVV10 with zero-point terms was off by 0.18 eV on average (8%), and missed our mark on the changes between like reactions (0.28 eV off, or about 100% of their mean size). On those molecules ωB97M-V (7%) and CCSD(T) (5%) met our marks. The highest step of one atom's removal didn't predict the measured activation energies of eight whole etches of Si and SiO₂, and missed our mark. Three of those, all by halogens or their atoms, had a stage for which no path to a stable product was found, and the other five were off by 0.8 eV on average (about 80%). These checks, and any counts of repeated searches, are from calculations in our DFT code, another code. The quickest 26 of 28 steps that were searched afresh in both codes had the same sort of outcome, though in one a search found only a part of the path. Their r²SCAN+rVV10 barriers and other energies differed by a mean 0.018 eV (under 2%), and by at most 0.05 eV but for two reaction energies (0.13 and 0.28 eV), whose searches probably found different products. The other 2 weren't compared. RPBE has no dispersion term, so can put a state that dispersion binds, as it does a large adsorbed molecule, far too high. The methods' agreement is therefore also counted without it."}]}]}